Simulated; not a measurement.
{"formula": "Cr2AsP", "space_group": "Pmmn", "property": "plasma frequency and Fermi velocity", "method": {"name": "r²SCAN", "program": "The DFT code and BoltzTraP2 26.3.1", "known_error": "In our tests on 28 metals, its plasma frequencies missed the measured ones by 13% in the median and were mostly too high, most of all in the magnets Fe and FeSn, at 1.7 and 2.6 times the measured."}, "notes": ["BoltzTraP2 interpolated the bands from 390 irreducible k-points. The sums over the Fermi surface are at 300 K, without spin–orbit coupling. The plasma frequency is Drude's, unscreened. All electrons are taken to have one mean free path λ, which isn't calculated. Correlations that make electrons heavier are left out.", "These are the figures of the magnetic order that is given, and can change much with that order.", "The remaining notes are on the crystal's structure and ground state.", "r²SCAN can give a metal moments that are too large, or that the real one lacks, and can choose the wrong order.", "r²SCAN's large moments on Cr made several metals' volumes over 5% too large in our tests."], "caution": "The crystal's structure or ground state is in some doubt; see the notes after the results.", "values": {"plasma_frequency_eV": 2.16, "rms_fermi_velocity_1e5_m_per_s": 2.66, "resistivity_times_mean_free_path_1e-16_ohm_m2": 34.1, "lowest_plasma_frequency_eV": 1.84, "highest_plasma_frequency_eV": 2.62, "resistivity_times_mean_free_path_along_best_axis_1e-16_ohm_m2": 23.2, "resistivity_times_mean_free_path_along_worst_axis_1e-16_ohm_m2": 46.6}, "structure": {"origin_choice": 2, "cell": {"a": 3.63, "b": 5.604, "c": 6.131}, "sites": [["Cr", "4e", 0.25, 0.001, 0.2299], ["As", "2a", 0.25, 0.25, 0.5825], ["P", "2b", 0.25, 0.75, 0.9069]], "relaxed_in": "r²SCAN", "starting_structure": "a calculated one from the Open Quantum Materials Database"}, "ground_state": {"method": "r²SCAN", "program": "dft", "energy_above_hull_meV_per_atom": 0, "magnetic_order": "antiferromagnetic"}, "notes_on_the_results": {"notes": ["The plasma frequency is 2.62 eV along b, 1.94 along c and 1.84 along a, with a root mean square of 2.16. On their own k-mesh, these sums have 0.39 states per eV and atom at the Fermi level.", "The resistivity times λ is 23.2 × 10⁻¹⁶ Ω m² along b, 42.7 along c and 46.6 along a, with a harmonic mean of 34.1.", "The remaining notes are on the crystal's structure and ground state.", "The crystal's relaxation moved far from the starting structure."]}, "run_times": {"this_property": ["r²SCAN single point with band energies, 5 runs (16 atoms, 360 k-points, spin-polarised): from 23 s (bands at 66 k-points) to 55 s (bands at 320 k-points) on 16 vCPUs (AMD EPYC), summing to 3.4 min.", "BoltzTraP2, band interpolation and Boltzmann transport, 3 runs (16 atoms, 16 bands): from 3 s (66 irreducible k-points) to 6 s (390 irreducible k-points) on 4 vCPUs (AMD EPYC), summing to 13 s.", "Together these used 54 vCPU-minutes."]}}